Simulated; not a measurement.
{"material": "amorphous Al₄₉Si₂₈Hf₂₃ oxide", "nominal_atomic_percent": {"Al": 17.79, "Hf": 8.35, "O": 63.7, "Si": 10.16}, "how_its_cells_were_made": "The learned potential PET-MAD-S 1.6 cooled 6 melts of about 101 atoms (starting temperature 3900 to 4500 K) at 86 to 98 K/ps, with its pressure corrected to DFT's, to 45% of their starting temperature, and then to 300 K in a few ps. VASP, in r²SCAN+rVV10 without spin, then relaxed each glass's atoms and volume at 0 K. Springs kept the hot anions from pairing. So fast a quench leaves more disorder than a real glass has, and the composition may really crystallise or unmix.", "cell": "Number 6 of 6. One cell's values scatter about the glass's.", "atoms_in_the_cell": {"Al": 18, "Hf": 9, "O": 65, "Si": 10}, "structure": {"method": "A learned potential's quench, last relaxed in r²SCAN+rVV10 by our DFT code.", "cubic_cell_side_angstrom": 10.745, "positions_angstrom": {"Al": [[2.96, 5.85, 6.82], [0.8, 1.57, 5.47], [3.68, 7.65, 3.19], [6.53, 6.42, 2.44], [3.12, 0.21, 4.44], [2.38, 3.31, 6.74], [4.11, 8.85, 5.83], [9.53, 7.8, 6.85], [8.03, 5.18, 5.17], [7.32, 7.32, 8.92], [10.48, 7.66, 9.44], [3.09, 10.64, 10.42], [0.09, 10.52, 8.42], [2.52, 5.71, 10.03], [7.8, 0.4, 9.92], [5.53, 6.75, 5.26], [9.48, 2.5, 8.9], [2.1, 1.17, 1.81]], "Hf": [[2.86, 0.47, 7.47], [8.84, 8.66, 1.04], [5.67, 3.34, 6.15], [1.5, 8.37, 1.18], [9.78, 2.61, 1.14], [10.34, 9.84, 4.13], [5.32, 8.87, 0.49], [7.24, 9.76, 6.24], [10.72, 4.95, 6.83]], "O": [[6.15, 0.98, 2.44], [6.8, 7.96, 1.7], [1.34, 0.22, 4.23], [5.56, 7.97, 9.22], [9.23, 6.16, 5.93], [10.69, 8.91, 2.45], [0.56, 1.92, 2.07], [9.89, 1.21, 4.91], [0.77, 0.48, 6.93], [0.12, 2.34, 10.06], [6.94, 3.4, 7.7], [5.9, 8.5, 5.48], [3.9, 5.47, 0.35], [8.42, 2.01, 3.04], [9.53, 4.3, 1.96], [1.26, 6.94, 10.42], [1.7, 10.63, 9.17], [2.65, 1.74, 5.78], [6.5, 1.5, 9.66], [2.3, 2.37, 8.33], [1.99, 7.09, 3.07], [7.21, 5.63, 8.94], [6.4, 5.36, 5.74], [3.52, 1.25, 3.0], [6.55, 10.53, 7.9], [4.61, 10.58, 0.69], [2.59, 1.72, 0.16], [8.43, 1.07, 0.8], [3.77, 8.05, 1.55], [4.67, 3.15, 1.63], [9.36, 6.85, 1.58], [9.26, 0.69, 8.88], [3.89, 4.29, 6.41], [3.97, 7.02, 5.95], [7.31, 9.69, 10.73], [10.38, 8.9, 8.05], [7.95, 5.85, 3.49], [9.04, 9.21, 5.6], [1.6, 6.04, 5.59], [3.34, 6.55, 8.54], [1.78, 4.18, 10.29], [1.81, 4.78, 7.69], [0.44, 8.21, 5.0], [7.37, 0.89, 5.33], [9.8, 3.45, 7.58], [10.59, 5.85, 3.72], [10.62, 8.99, 10.72], [8.17, 3.45, 5.17], [5.15, 6.67, 3.55], [5.36, 2.75, 4.23], [8.38, 3.37, 9.97], [3.34, 8.78, 10.07], [5.64, 3.86, 9.98], [8.43, 10.12, 2.78], [4.19, 0.33, 9.02], [8.7, 7.64, 9.97], [7.8, 8.08, 7.41], [6.32, 5.12, 1.39], [0.86, 3.34, 5.72], [3.45, 9.09, 4.17], [4.12, 10.61, 5.87], [2.06, 10.27, 1.21], [3.5, 8.96, 7.51], [4.9, 1.87, 7.31], [10.39, 6.53, 8.05]], "Si": [[9.41, 5.72, 2.65], [7.05, 4.06, 9.18], [5.08, 4.42, 0.64], [0.98, 6.84, 4.34], [7.72, 0.74, 2.27], [4.98, 2.1, 2.8], [3.95, 8.06, 8.78], [5.58, 0.98, 8.49], [1.76, 2.67, 9.86], [8.45, 1.93, 4.71]]}}, "density": {"method": "The volume that VASP's r²SCAN+rVV10 gave after the learned potential's quench.", "known_error": "It was 4% from the measured density (root mean square) in 45 oxide glasses and dense films.", "g_per_cm3": 4.57}, "thermal_conductivity": {"method": "Calculated by the harmonic theory of Allen and Feldman, in r²SCAN+rVV10 without spin, by our plane-wave PAW DFT code. That relaxed the cell's atoms again at its volume, to 0.003 eV/Å, and found its force constants by perturbation theory, at 500 eV and Γ. They were interpolated to 4×4×4 wavevectors, with the long-ranged forces of the Born charges. A mode's diffusivity sums its couplings to the others by the heat flux, and we gave that sum's delta function a Gaussian's standard deviation of 1.4 meV, which is four spacings of the lower half of the modes. The modes have Bose–Einstein statistics, and the structure is frozen at every temperature. Anharmonicity, the long free paths of sound waves, any electrons' heat and a film's interfaces are left out.", "known_error": "It usually reads low, and it failed its check on films. For about 55 bulk oxide glasses at room temperature, it gave a median 0.8 of the measured value, and 0.65 to 1.1 for eight in ten. About a quarter of those were measured as diffusivities, which we multiplied by our own heat capacities. For 19 oxide and nitride films the median was 0.8 too, but that range was 0.5 to 1.6, and it predicted the changes between one laboratory's films no better than assuming none. In–Zn and In–Ga–Zn oxides read 0.45 to 0.75, and no oxide of Hf or Zr could be checked. Other temperatures are nearly unchecked, and the cold values can be much lower still, as Si₃N₄'s was at 100 K.", "at_300_k_w_per_m_k": 0.919, "along_x_y_and_z_at_300_k_w_per_m_k": [0.951, 0.929, 0.876], "by_temperature_w_per_m_k": {"100 K": 0.393, "150 K": 0.585, "200 K": 0.731, "250 K": 0.839, "300 K": 0.919, "400 K": 1.02, "500 K": 1.09, "600 K": 1.13}}, "dielectric_response": {"method": "Perturbation theory in r²SCAN+rVV10 by our DFT code, on a shifted 2×2×2 mesh, with the ions' part from the harmonic modes at Γ. One soft mode can dominate that part in a cell.", "known_error": "These weren't themselves checked against measurements. In 356 oxide cells both constants were a median 2% above those of a method in VASP, whose static constant erred by about 25% against measured oxides. That one was 1.6 to 1.8 times too high for five of nine films with much La or Zr, and only 0.4 to 0.6 of the four highest measured constants, those of Nb₂O₅, SrTa₂O₆, LaLuO₃ and a bismuth borate.", "electronic_dielectric_constant": 2.99, "static_dielectric_constant": 9.27, "mean_born_charges_e": {"Al": 2.84, "Hf": 4.49, "O": -1.93, "Si": 3.41}}, "run_times": ["r²SCAN+rVV10 relaxation, perturbation theory with a field and Allen–Feldman sums in our DFT code (102 atoms): 550 s on 16 vCPUs (AMD EPYC)."]}